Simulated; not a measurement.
{"formula": "Sr2LaBiO6", "space_group": "R-3", "property": "effective masses", "method": {"name": "r²SCAN without spin–orbit coupling or phonons, as the bare bands' conductivity masses, averaged over each edge's carriers at 300 K", "program": "The DFT code and BoltzTraP2 26.3.1", "known_error": "We have no test on bands as narrow as its holes', whose masses depend strongly on the functional, and whose real carriers often hop as small polarons, while in our tests the electrons' masses of 12 semiconductors were 8% off HSE06's."}, "notes": ["A carrier's mass is the harmonic mean over directions.", "The distance to the next band is the least at one k-point, among the states within 0.1 eV of the edge.", "Coordinates of k are in the reciprocal axes of the conventional cell.", "The remaining notes are on the crystal's structure and ground state.", "The gap in r²SCAN is typically 20 to 30% too narrow, by our tests."], "caution": "The crystal's structure or ground state is in some doubt; see the notes after the results.", "values": {"electron_mass_mₑ": 0.74, "electron_masses_by_direction_mₑ": {"in the ab plane": 0.74, "along c": 0.75}, "electron_density_of_states_mass_mₑ": 1.5, "effective_density_of_conduction_states_at_300_K_per_cm3": 4.6e+19, "conduction_bottom_at": "zone-boundary point k = (0, 0.5, 1)", "distance_to_the_next_conduction_band_eV": 3.11, "hole_mass_mₑ": 3.2, "hole_masses_by_direction_mₑ": {"in the ab plane": 3.0, "along c": 3.8}, "hole_density_of_states_mass_mₑ": 6.7, "effective_density_of_valence_states_at_300_K_per_cm3": 4.4e+20, "valence_top_at": "zone-boundary point k = (0.5, 0, 0.5)", "distance_to_the_next_valence_band_eV": 0.0}, "structure": {"cell": {"a": 6.171, "c": 14.701}, "sites": [["Sr", "6c", 0, 0, 0.2668], ["La", "3a", 0, 0, 0], ["Bi", "3b", 0, 0, 0.5], ["O", "18f", 0.0339, 0.4204, 0.251]], "relaxed_in": "r²SCAN", "starting_structure": "a calculated one from the Open Quantum Materials Database"}, "ground_state": {"method": "r²SCAN", "program": "dft", "energy_above_hull_meV_per_atom": 20, "magnetic_order": "none"}, "notes_on_the_results": {"notes": ["The remaining notes are on the crystal's structure and ground state.", "The crystal lies 20 meV per atom above another structure of this formula, one from the Materials Project in space group P2_1/c."]}, "run_times": {"this_property": ["r²SCAN single point with band energies (10 atoms, 4×4×4 k-mesh, bands at 60 k-points): 15 s on 4 vCPUs (AMD EPYC).", "r²SCAN single point with band energies, 4 runs (10 atoms, 4×4×4 k-mesh): from 9 s to 13 s (both of those: bands at 320 k-points) on 16 vCPUs (AMD EPYC), summing to 44 s.", "BoltzTraP2, band interpolation and Boltzmann transport (10 atoms, 7 bands, 573 irreducible k-points): 9 s on 4 vCPUs (AMD EPYC).", "Together these used 13 vCPU-minutes."]}}